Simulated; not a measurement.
{"title": "Os dissolved in CuAl₂", "series": ["Guests in CuAl₂, on the Al site", "Guests in CuAl₂, on the Cu site", "Os in intermetallic compounds, on a host atom's site"], "method": "Plane-wave PAW DFT in our DFT code, in a neutral periodic cell of the ideal crystal, of fixed size, at 0 K, with no zero-point energy or spin–orbit coupling. The learned potential PET-MAD-S 1.6 proposed starting structures, and gives none of the values. r²SCAN relaxed them with quicker settings: a 2×2×2 k-mesh, a smearing of 0.2 eV, coarser grids, larger cores for a host's late metals, and plane waves that fade out around 390 eV. r²SCAN's energies are single points at those structures, on a 6×6×5 mesh (interpolated from a coarser one) with that cutoff at 570 eV and a search for lower electronic and magnetic states, and are extrapolated from a smearing of 0.1 eV to none. PBEsol, RPBE and optB86b-vdW gave single points on the coarse mesh, with spin only where r²SCAN has moments and with those structures stretched to each one's own lattice, and take r²SCAN's correction for the mesh.", "definitions": "A solution energy is that of putting one guest atom in the crystal, and is positive where that costs energy. The guest comes from hexagonal close-packed Os. A removed host atom goes to a reservoir at either of two limits. Each is where the host meets that pure element (face-centred cubic Cu; face-centred cubic Al) or, if that comes first, where the other element's vacancies cost nothing. Each method has its own limits, which are named as in r²SCAN. These are outer bounds, which ignore antisites, the host's other compounds and any that the guest would form. A relaxation volume is by how much the defect would swell the crystal at a fixed shape (which the bulk modulus also assumes), from the cell's pressure. The strain energy is roughly what that swelling would take off the solution energy, and hasn't been taken off. A route's highest saddle includes the making of any vacancy, and so is its activation energy in equilibrium, along its easiest direction. Routes and sites that aren't listed aren't compared, and may be lower.", "known_errors": "These solution energies haven't been checked against measurements. In compounds, activation energies were on average 51% off the measured ones, and 9 of 10 were too high. That misses our mark for the values. In tests, a final mesh 1.6 times as dense moved 9 solution energies by 0.03 eV on average (0.9% of their size, and 0.06 eV at most). Cells of twice the size moved 15 solution energies by 0.05 eV on average (1.4% of their size, and 0.19 eV at most). VASP in our DFT code's place moved 9 solution energies by 0.01 eV on average (0.3% of their size, and 0.03 eV at most).", "host": {"name": "CuAl₂", "structure": "the θ phase", "space_group": "I4/mcm (140)", "r²SCAN lattice constants, Å": [6.001, 6.001, 4.801], "r²SCAN bulk modulus, GPa": 114, "supercell": "96 sites, at least 12 Å from their images", "formation energy, eV per atom": {"r²SCAN": -0.16, "PBEsol": -0.17, "RPBE": -0.15, "optB86b-vdW": -0.16}, "r²SCAN mean Bader charges, e": {"Cu": -2.1, "Al": 1.05}, "r²SCAN chemical potentials, in eV from the pure elements'": {"Cu-rich": {"Cu": 0.0, "Al": -0.24}, "Al-rich": {"Cu": -0.48, "Al": 0.0}}}, "sites": {"on the Cu site": {"solution energy, eV": {"against pure Cu": {"r²SCAN": -0.49, "PBEsol": -0.29, "RPBE": -0.43, "optB86b-vdW": -0.38}, "Cu-rich": {"r²SCAN": -0.49, "PBEsol": -0.29, "RPBE": -0.43, "optB86b-vdW": -0.38}, "Al-rich": {"r²SCAN": -0.97, "PBEsol": -0.82, "RPBE": -0.89, "optB86b-vdW": -0.87}}, "agreement": "r²SCAN, PBEsol, RPBE and optB86b-vdW put its value against pure Cu from -0.49 to -0.29 eV, a spread of 41% of r²SCAN's value.", "in r²SCAN": {"guest's nearest atoms' distances, Å": {"Cu": [2.51, 2.51], "Al": [2.54, 2.54, 2.54, 2.54, 2.55, 2.55, 2.55, 2.55]}, "guest's Bader charge, e": -4.73, "guest's Bader volume, Å³": 34.6, "guest's moment, μB": 0.0, "relaxation volume, Å³": 5.1, "those distances in the perfect crystal, Å": {"Cu": [2.4, 2.4], "Al": [2.56, 2.56, 2.56, 2.56, 2.56, 2.56, 2.56, 2.56]}, "guest's distance from the site, Å": 0.0, "largest move of a host atom, Å": 0.11, "strain energy of the fixed cell, eV": 0.01, "atoms around the guest (x y z from it, Å)": "Cu 0.00 0.00 -2.51; Cu 0.00 0.00 2.51; Al 2.04 -0.93 -1.20; Al -2.04 0.93 -1.20; Al 0.93 -2.04 1.20; Al -0.93 2.04 1.20; Al -0.95 -2.04 -1.19; Al -2.04 -0.95 1.19; Al 0.95 2.04 -1.19; Al 2.04 0.95 1.19"}}, "on the Al site": {"solution energy, eV": {"against pure Al": {"r²SCAN": 0.55, "PBEsol": 0.83, "RPBE": 0.82, "optB86b-vdW": 0.84}, "Cu-rich": {"r²SCAN": 0.31, "PBEsol": 0.57, "RPBE": 0.59, "optB86b-vdW": 0.6}, "Al-rich": {"r²SCAN": 0.55, "PBEsol": 0.83, "RPBE": 0.82, "optB86b-vdW": 0.84}}, "agreement": "r²SCAN, PBEsol, RPBE and optB86b-vdW put its value against pure Al from 0.55 to 0.84 eV, a spread of 53% of r²SCAN's value.", "in r²SCAN": {"guest's nearest atoms' distances, Å": {"Al": [2.47, 2.77, 2.77, 2.87, 2.87, 2.87, 2.87, 3.0, 3.01], "Cu": [2.72, 2.72, 2.72, 2.72]}, "guest's Bader charge, e": -2.27, "guest's Bader volume, Å³": 26.6, "guest's moment, μB": 0.0, "relaxation volume, Å³": -5.4, "those distances in the perfect crystal, Å": {"Cu": [2.56, 2.56, 2.56, 2.56], "Al": [2.7, 2.85, 2.85, 3.07, 3.07, 3.07, 3.07, 3.19, 3.19, 3.19, 3.19]}, "guest's distance from the site, Å": 0.29, "largest move of a host atom, Å": 0.25, "strain energy of the fixed cell, eV": 0.01, "atoms around the guest (x y z from it, Å)": "Al -1.74 1.75 0.00; Cu 2.32 0.79 -1.19; Cu -0.79 -2.32 1.19; Cu 2.32 0.79 1.19; Cu -0.79 -2.32 -1.19; Al 1.19 -1.18 -2.20; Al 1.19 -1.18 2.21; Al -1.66 -0.22 -2.33; Al -1.66 -0.23 2.33; Al 0.23 1.66 -2.33; Al 0.23 1.66 2.33; Al -2.74 -1.24 0.00; Al 1.24 2.74 0.00; Al 1.28 -3.19 0.00; Al 3.19 -1.28 0.00"}}}, "compared": {"Cu-rich": {"lowest of these sites": {"r²SCAN": "Cu site", "PBEsol": "Cu site", "RPBE": "Cu site", "optB86b-vdW": "Cu site"}, "each route's highest saddle over the guest on its lowest site, eV": {"by Al vacancies": {"r²SCAN": 2.92, "PBEsol": 3.0, "RPBE": 2.83, "optB86b-vdW": 2.92}}}, "Al-rich": {"lowest of these sites": {"r²SCAN": "Cu site", "PBEsol": "Cu site", "RPBE": "Cu site", "optB86b-vdW": "Cu site"}, "each route's highest saddle over the guest on its lowest site, eV": {"by Al vacancies": {"r²SCAN": 3.89, "PBEsol": 4.04, "RPBE": 3.74, "optB86b-vdW": 3.88}}}}, "run_times": ["r²SCAN relaxation of the perfect supercell, in our DFT code (96 atoms): 31 s on 16 vCPUs (AMD EPYC).", "r²SCAN single points at the full cutoff, on the fine mesh with a search for lower electronic states, and on the coarse mesh, in our DFT code (96 atoms): 895 s on 16 vCPUs (Intel Xeon).", "single points in PBEsol, RPBE, optB86b-vdW, in our DFT code (96 atoms): 126 s on 8 vCPUs (AMD EPYC).", "relaxations of a reference crystal or molecule in each functional, in our DFT code, 8 runs (1 to 6 atoms): 6 to 212 s each on 8 vCPUs (AMD EPYC).", "a search for single sites' forms with the learned potential PET-MAD-S 1.6, which only proposes structures, 2 runs (96 atoms): 70 to 79 s each on 4 vCPUs (AMD EPYC).", "r²SCAN relaxations of one site, in our DFT code, 2 runs (96 atoms): 84 to 90 s each on 8 vCPUs (Intel Xeon 6975P-C).", "r²SCAN single points at the full cutoff, on the fine mesh with a search for lower electronic states, and on the coarse mesh, in our DFT code, 2 runs (96 atoms): 33 to 36 s each on one H100.", "single points in PBEsol, RPBE, optB86b-vdW, in our DFT code, 2 runs (96 atoms): 9 to 10 s each on one H100."]}